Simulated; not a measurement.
{"formula": "ScHf5Zr6", "space_group": "Cmmm", "property": "electric field gradients and quadrupole couplings", "method": {"name": "r²SCAN", "program": "dft", "known_error": "In our tests on 74 crystals, 83 quadrupole couplings of various elements lay typically 10% from the measured ones, and within 25% four times in five, though small ones can be far off."}, "notes": ["The gradients are for atoms at rest. Vzz is the tensor's principal value of largest size. A coupling is the size of eQVzz/h, for the isotope's tabulated quadrupole moment Q (Stone, IAEA, INDC(NDS)-0833, 2021). A site's number counts its element's sites in the structure's order.", "Spin–orbit coupling is left out, which can move the gradients at and beside Hf. In our tests it moved some heavy elements' by next to nothing, and Bi's in Bi₂Se₃ by over half."], "caution": "Some of these results are doubtful; see the notes after them.", "structure": {"cell": {"a": 4.506, "b": 13.579, "c": 9.026}, "sites": [["Sc", "2a", 0, 0, 0], ["Hf", "2d", 0, 0, 0.5], ["Hf", "4i", 0, 0.33, 0], ["Hf", "4j", 0, 0.3328, 0.5], ["Zr", "4l", 0, 0.5, 0.2535], ["Zr", "8n", 0, 0.1672, 0.2516]], "relaxed_in": "r²SCAN", "starting_structure": "a calculated one from the Alexandria database"}, "values": {"sites": {"Sc": {"Vzz_1e21_V_per_m2": 0.72, "asymmetry": 0.64, "Vzz_axis": "along c", "isotope": "45Sc", "quadrupole_coupling_size_MHz": 3.82, "highest_NQR_line_MHz": 0.783}, "Hf1": {"Vzz_1e21_V_per_m2": -1.48, "asymmetry": 0.79, "isotope": "177Hf", "quadrupole_coupling_size_MHz": 121, "highest_NQR_line_MHz": 24.2}, "Hf2": {"Vzz_1e21_V_per_m2": 2.2, "asymmetry": 0.66, "isotope": "177Hf", "quadrupole_coupling_size_MHz": 179, "highest_NQR_line_MHz": 36.6}, "Hf3": {"Vzz_1e21_V_per_m2": 3.35, "asymmetry": 0.28, "isotope": "177Hf", "quadrupole_coupling_size_MHz": 273, "highest_NQR_line_MHz": 57.9}, "Zr1": {"Vzz_1e21_V_per_m2": 1.99, "asymmetry": 0.11, "isotope": "91Zr", "quadrupole_coupling_size_MHz": 8.47, "highest_NQR_line_MHz": 2.54}, "Zr2": {"Vzz_1e21_V_per_m2": -1.98, "asymmetry": 0.87, "isotope": "91Zr", "quadrupole_coupling_size_MHz": 8.41, "highest_NQR_line_MHz": 2.27}}}, "ground_state": {"method": "r²SCAN", "program": "dft", "energy_above_hull_meV_per_atom": 101, "magnetic_order": "none"}, "notes_on_the_results": {"notes": ["At Hf1, Hf2, Hf3, Zr1 and Zr2, a coarser mesh of k-points may change the gradient by up to a quarter, or by 0.04 × 10²¹ V/m² where it is small.", "Where the asymmetry is near 1, Vzz's sign and axis say little."]}, "run_times": {"this_property": ["r²SCAN single point with electric field gradients, 2 runs (12 atoms): 8 s (324 k-points) and 53 s (750 k-points) on 16 vCPUs."]}}